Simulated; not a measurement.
{"formula": "Mg3ZnS4", "space_group": "P-43m", "property": "elastic stiffness", "method": {"name": "r²SCAN, from the stresses under strains of about 1% with the atoms relaxed, at 0 K", "program": "dft", "known_error": "In our tests of r²SCAN on semiconductors and insulators without moments, the bulk modulus was typically 6% from the measured one (167 crystals), and the shear modulus 4%, mostly too high (57)."}, "notes": ["The constants are the independent ones, in Voigt's notation.", "The first three moduli are a polycrystal's, as Hill's means of Reuss's and Voigt's bounds, and they give the sound speeds and the Debye temperature. The hydrostatic bulk modulus is a single crystal's, in the limit of zero pressure. The minimum conductivity is Cahill's estimate of what vibrations alone would carry in the same solid fully disordered, at high temperature, and isn't the crystal's.", "An elastically stable crystal can still have unstable vibrations.", "The remaining notes are on the crystal's structure and ground state.", "The gap in r²SCAN is typically 20 to 30% too narrow, by our tests."], "values": {"bulk_modulus_GPa": 63.9, "shear_modulus_GPa": 23.5, "young_modulus_GPa": 62.9, "poisson_ratio": 0.34, "elastically_stable": true, "elastic_constants_GPa": {"C11": 81.7, "C12": 55.0, "C44": 34.4}, "density_g_per_cm3": 2.53, "hydrostatic_bulk_modulus_GPa": 63.9, "bulk_modulus_bounds_GPa": [63.9, 63.9], "shear_modulus_bounds_GPa": [21.1, 26.0], "universal_anisotropy_index": 1.2, "bulk_over_shear_modulus": 2.72, "young_moduli_along_x_y_z_GPa": [37.4, 37.4, 37.4], "linear_compressibilities_along_x_y_z_per_TPa": [5.22, 5.22, 5.22], "longitudinal_sound_speed_km_per_s": 6.14, "transverse_sound_speed_km_per_s": 3.05, "mean_sound_speed_km_per_s": 3.42, "debye_temperature_K": 364, "minimum_lattice_thermal_conductivity_W_per_m_K": 0.87}, "structure": {"cell": {"a": 5.594}, "sites": [["Mg", "3c", 0, 0.5, 0.5], ["Zn", "1a", 0, 0, 0], ["S", "4e", 0.2437, 0.2437, 0.2437]], "relaxed_in": "r²SCAN", "starting_structure": "a calculated one from the Alexandria database"}, "ground_state": {"method": "r²SCAN", "program": "dft", "energy_above_hull_meV_per_atom": 35, "magnetic_order": "none"}, "run_times": {"this_property": ["r²SCAN relaxation in a fixed cell for the elastic constants, 2 runs (8 atoms, 108 k-points, 5 steps): 25 to 26 s each on 4 vCPUs."]}}